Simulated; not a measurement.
{"formula": "Y2TiRh4As3", "space_group": "P-4m2", "property": "optical response and colour of a metal", "method": {"name": "r²SCAN", "program": "dft", "known_error": "In our tests on 21 metals, its reflectance near 633 nm missed the measured one by 4 percentage points in the median, but by 19 to 28 in copper, TiN and AuAl₂, and in an earlier test by 38 in VN."}, "notes": ["The spectrum is that of independent particles, without local fields or spin–orbit coupling. The free electrons' damping isn't calculated, but taken as 0.1 eV. The transitions between bands are smeared by 0.1 eV, and their lifetimes, which would smooth peaks and dips, are left out.", "A reflectance is a flat surface's at normal incidence, and the colour is that of its mirror reflection in daylight. They and ε are means over polarisations. The film is free-standing and has that mean ε, and the sunlight is AM1.5G. The sphere is far smaller than the wavelength, and a value for a range is a mean over photon energy.", "The lowest plasmon is taken as the first energy at which ε₁ rises through zero with an ε₂ under 2, or under 5 if that zero is sharp. The strongest peak of energy loss can lie far higher. Over 8 eV ε₁ often grazes zero, so the plasmon can be many eV wide, and another zero could have counted. Its energy hasn't been tested against measurement."], "structure": {"cell": {"a": 4.025, "c": 10.818}, "sites": [["Y", "2g", 0, 0.5, 0.2692], ["Ti", "1a", 0, 0, 0], ["Rh", "1c", 0.5, 0.5, 0.5], ["Rh", "1d", 0, 0, 0.5], ["Rh", "2g", 0, 0.5, 0.861], ["As", "1b", 0.5, 0.5, 0], ["As", "2g", 0, 0.5, 0.6385]], "relaxed_in": "r²SCAN", "starting_structure": "a calculated one from the Alexandria database"}, "values": {"unscreened_plasma_energy_of_free_electrons_eV": 2.1, "polarisation_of_plasmon_and_onset": "none, as they are those of the mean ε", "lowest_plasmon_eV": 17.2, "interband_onset_eV": null, "reflectance_percent": {"450 nm": 49, "550 nm": 50, "633 nm": 49, "650 nm": 48}, "permittivity_at_633_nm": {"ε1": 10, "ε2": 20}, "interband_ε2": {"0.5 eV": 46, "0.75 eV": 29, "1 eV": 19, "1.25 eV": 17, "1.5 eV": 18, "2 eV": 21, "3 eV": 16, "5 eV": 8.5}, "colour_CIELAB": {"L*": 76, "a*": 1, "b*": 0, "C*": 1}, "sunlight_absorbed_by_an_opaque_piece_percent": 51, "daylight_through_a_10_nm_film_percent": 24, "width_of_hyperbolic_range_eV": 0.0, "absorption_of_a_small_sphere_in_water_um2_per_um3": {"400 to 700 nm": 12, "700 to 1350 nm": 4.8}, "mean_interband_ε2_from_800_to_2500_nm": 25}, "ground_state": {"method": "r²SCAN", "program": "dft", "energy_above_hull_meV_per_atom": 103, "magnetic_order": "none"}, "notes_on_the_results": {"notes": ["The mean ε₁ first rises through zero at 0.45 eV, but with an ε₂ of 51 that is too damped to count as a plasmon. The lowest zero that is sharp, or has little loss, is the plasmon at 17.20 eV.", "The mean ε₂ of the transitions between bands is already over 1 at 0.3 eV, the lowest energy that is looked at, so no onset is given. A clear window, in which it stays under 1 just above the plasmon, is looked for only where the plasmon lies under 5 eV.", "At 633 nm, by axis, ε is 14 + 14i across c and 3.3 + 32i along c. Depending on the polarisation, it reflects 44% across c and 60% along c, a contrast of 16 points.", "The absorption of a small sphere of it in water has no strong, clear peak between 0.5 and 5 eV, but rises to 53 μm² per μm³ by 5 eV. The sphere's plasmon needs ε₁ near −3.5 and a small ε₂.", "From 6.91 eV to 7.82 eV, ε₁ is negative for one polarisation and positive for another, and that is the widest of several such stretches. But to count as hyperbolic it has to be larger in size than ε₂ in both, and no such range is 0.05 eV wide. Within that stretch it comes nearest at 7.32 eV, where ε is 0.60 + 6.5i across c and −1.8 + 6.4i along c."]}, "run_times": {"this_property": ["r²SCAN single point with independent-particle optics (10 atoms, 324 k-points, 162-point k-mesh for the optics, 162 bands, k·p interpolation between the k-points): 2.0 min on 4 vCPUs (Intel Xeon)."]}}